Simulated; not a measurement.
{"material": "monolayer WSSe (S side down) on PtTe", "family": "contacts to monolayer semiconductors", "design": {"channel": "S-down-WSSe", "contact": "PtTe", "face": null}, "system": "monolayer WSSe (S side down) on PtTe", "channel": "WSSe (S side down)", "contact": "PtTe", "contact_structure": "rhombohedral", "contact_face": "(0001)", "method": "One unstrained sheet on a slab of the contact, relaxed in r²SCAN+rVV10 by our DFT code, with 0.1 eV of Gaussian smearing, from a structure that the learned potential PET-MAD had chosen and relaxed. The free sheet's HSE06 band edges, with spin–orbit shifts from r²SCAN in VASP, are placed by the electrostatic potential at the sheet's innermost atoms. The values are the cells' weighted mean.", "check_against_measurements": {"summary": "Against published spectra of 18 monolayers on clean conductors (such as those of Bruix et al.), hole barriers were 0.20 eV off (root mean square, and 0.64 at worst), and the change from one channel to another 0.13 eV off, while three monolayer transistors' electron barriers (Xing et al. and Liu et al.) were 0.16 to 0.63 eV under the calculated ones. The change from one contact to another is much less sure: in those spectra it was 0.23 eV off, no better than predicting no change (0.20), and in devices, mostly of thicker flakes that were calculated as one sheet, it was 0.34 eV off against 0.42, a gain that rests on one laboratory's series, with only 5 of 14 large calculated changes measured at half their size or more. One more measured contact gave no result, as its relaxation didn't settle. A later comparison, with one spectrum each of MoSSe, WSSe, PtTe₂, phosphorene, arsenene and PbI₂ (such as that of Sakano et al.), was worse: their hole barriers were 0.38 eV off (0.73 for phosphorene), and a change of channel 0.41 eV, against 0.73 for predicting none. Beyond those, only the dichalcogenides of Mo and W, PtSe₂, InSe and GaSe were compared. The other properties, the metallic compounds and most of the other contacts weren't.", "properties": {"electron barrier": {"bar": "missed, with an error of 0.23 eV in a change of contact in spectra, against 0.20 for predicting no change, though it met the bar in devices and, over all the spectra, for a change of channel", "least_change_taken_as_resolved": "0.45 eV"}, "hole barrier": {"bar": "missed, with an error of 0.23 eV in a change of contact in spectra, against 0.20 for predicting no change, though it met the bar in devices and, over all the spectra, for a change of channel", "least_change_taken_as_resolved": "0.45 eV"}}, "failed": {"a barrier's change between two contacts, against spectra": "an error in a change of 0.23 eV, against a bar of 0.40 and 0.20 for predicting no change, though it beat that against devices"}}, "limits": "This is an ideal, clean and static contact to an undoped sheet, unlike a metal that is evaporated straight onto one. The free sheet's edges are moved rigidly, which leaves out the contact's screening of the gap and the mixing of their states. Barriers read from transistors can be far lower. Only pure Fe, Co and Ni have spin, and no charge density wave is looked for, though a contact's free top layer can relax into one. The sheet can shift one thin slab's work function by up to about 0.3 eV.", "notes": ["its edges are moved with the potential at its middle, so once carriers enter a band that lies on one side, the barriers can be off by about 0.3 eV"], "definitions": "The electron barrier is the sheet's conduction edge less the Fermi level, and the hole barrier the Fermi level less its valence edge. The spacing is between the two facing planes of atoms. The work of separation parts the two without letting either relax.", "free_sheet": {"structure": "Janus 2H", "lattice_A": [3.233, 3.233], "ionisation_energy_eV": 5.964, "electron_affinity_eV": 4.034}, "values": {"electron_barrier_eV": 0.819, "hole_barrier_eV": 1.111, "work_function_of_slab_underside_eV": 4.774, "vacuum_level_change_on_adding_sheet_eV": -0.621, "rigid_work_of_separation_J_per_m2": 0.328, "spacing_between_outer_planes_A": 3.398}, "cells": [{"contact_thickness": "2 layers", "contact_strains": [-0.0192, -0.0192], "area_A2": 117.67, "weight": 0.584, "values": {"electron_barrier_eV": 0.79, "hole_barrier_eV": 1.14, "work_function_of_slab_underside_eV": 4.722, "vacuum_level_change_on_adding_sheet_eV": -0.599, "rigid_work_of_separation_J_per_m2": 0.328, "spacing_between_outer_planes_A": 3.423}, "largest_force_eV_per_A": 0.009, "structure_from_learned_potential": {"cell_A": [[-3.233, 11.199, 0.0], [-8.082, -8.4, 0.0], [0.0, 0.0, 31.817]], "symbols": ["W", "S", "Se", "W", "S", "Se", "W", "S", "Se", "W", "S", "Se", "W", "S", "Se", "W", "S", "Se", "W", "S", "Se", "W", "S", "Se", "W", "S", "Se", "W", "S", "Se", "W", "S", "Se", "W", "S", "Se", "W", "S", "Se", "Te", "Te", "Te", "Te", "Te", "Te", "Te", "Te", "Te", "Pt", "Pt", "Pt", "Pt", "Pt", "Pt", "Pt", "Pt", "Pt", "Pt", "Pt", "Pt", "Pt", "Pt", "Pt", "Pt", "Pt", "Pt", "Te", "Te", "Te", "Te", "Te", "Te", "Te", "Te", "Te", "Te", "Te", "Te", "Te", "Te", "Te", "Te", "Te", "Te", "Pt", "Pt", "Pt", "Pt", "Pt", "Pt", "Pt", "Pt", "Pt", "Pt", "Pt", "Pt", "Pt", "Pt", "Pt", "Pt", "Pt", "Pt", "Te", "Te", "Te", "Te", "Te", "Te", "Te", "Te", "Te"], "positions_A": [[-6.737, -5.274, 23.1], [-6.735, -3.417, 21.562], [-6.74, -3.401, 24.789], [-8.352, -2.469, 23.085], [-8.345, -0.599, 21.556], [-8.351, -0.606, 24.785], [-9.968, 0.329, 23.09], [-9.954, 2.196, 21.567], [-9.974, 2.19, 24.794], [-5.123, -2.472, 23.094], [-5.114, -0.605, 21.56], [-5.116, -0.603, 24.788], [-6.732, 0.329, 23.094], [-6.72, 2.205, 21.589], [-6.732, 2.188, 24.808], [-8.349, 3.125, 23.113], [-8.342, 4.985, 21.595], [-8.359, 4.994, 24.813], [-3.501, 0.333, 23.088], [-3.503, 2.209, 21.57], [-3.492, 2.194, 24.797], [-5.114, 3.133, 23.116], [-5.126, 5.002, 21.601], [-5.113, 5.0, 24.817], [-6.739, 5.929, 23.123], [-6.743, 7.782, 21.581], [-6.739, 7.806, 24.803], [-0.268, 0.327, 23.088], [-0.265, 2.192, 21.561], [-0.271, 2.193, 24.79], [-1.884, 3.134, 23.092], [-1.895, 5.004, 21.564], [-1.879, 4.999, 24.791], [-3.504, 5.935, 23.105], [-3.511, 7.798, 21.568], [-3.502, 7.804, 24.794], [-5.124, 8.731, 23.096], [-5.119, 10.594, 21.555], [-5.119, 10.599, 24.787], [-2.146, 7.456, 18.184], [-4.835, 4.65, 18.152], [-1.062, 3.728, 18.186], [-7.57, 1.868, 18.17], [-3.77, 0.924, 18.178], [-0.006, 0.007, 18.18], [-6.462, -1.85, 18.188], [-5.903, 8.414, 18.17], [-8.618, 5.628, 18.162], [-9.718, 1.238, 16.87], [-4.299, 6.841, 16.872], [-8.61, -2.495, 16.878], [-7.01, 4.046, 16.875], [-3.212, 3.094, 16.869], [-7.538, -6.222, 16.867], [-5.931, 0.32, 16.875], [-2.149, -0.614, 16.856], [-4.836, -3.396, 16.873], [-2.681, 5.28, 15.354], [-5.382, 2.495, 15.354], [-1.6, 1.554, 15.336], [-8.086, -0.313, 15.356], [-4.311, -1.225, 15.345], [-3.777, 9.014, 15.341], [-6.988, -4.041, 15.354], [-6.462, 6.227, 15.355], [-9.16, 3.414, 15.35], [-2.153, 7.46, 14.043], [-4.842, 4.673, 14.048], [-1.059, 3.737, 14.04], [-7.535, 1.863, 14.048], [-3.764, 0.948, 14.036], [0.008, -0.01, 14.032], [-6.465, -1.861, 14.044], [-5.937, 8.404, 14.039], [-8.614, 5.594, 14.047], [-9.699, 1.244, 11.139], [-4.311, 6.844, 11.139], [-8.621, -2.489, 11.139], [-7.005, 4.044, 11.139], [-3.233, 3.111, 11.139], [-7.544, -6.222, 11.139], [-5.927, 0.311, 11.139], [-2.155, -0.622, 11.139], [-4.85, -3.422, 11.139], [-9.16, 3.422, 9.826], [-3.772, 9.022, 9.826], [-8.082, -0.311, 9.826], [-6.466, 6.222, 9.826], [-2.694, 5.289, 9.826], [-7.005, -4.044, 9.826], [-5.388, 2.489, 9.826], [-1.616, 1.556, 9.826], [-4.311, -1.244, 9.826], [-2.155, 7.466, 8.302], [-4.85, 4.666, 8.302], [-1.078, 3.733, 8.302], [-7.544, 1.867, 8.302], [-3.772, 0.933, 8.302], [0.0, 0.0, 8.302], [-6.466, -1.867, 8.302], [-5.927, 8.4, 8.302], [-8.621, 5.6, 8.302], [-9.699, 1.244, 7.0], [-4.311, 6.844, 7.0], [-8.621, -2.489, 7.0], [-7.005, 4.044, 7.0], [-3.233, 3.111, 7.0], [-7.544, -6.222, 7.0], [-5.927, 0.311, 7.0], [-2.155, -0.622, 7.0], [-4.85, -3.422, 7.0]]}, "structure_after_dft": {"cell_A": [[-3.233, 11.199, 0.0], [-8.082, -8.4, 0.0], [0.0, 0.0, 31.817]], "symbols": ["W", "S", "Se", "W", "S", "Se", "W", "S", "Se", "W", "S", "Se", "W", "S", "Se", "W", "S", "Se", "W", "S", "Se", "W", "S", "Se", "W", "S", "Se", "W", "S", "Se", "W", "S", "Se", "W", "S", "Se", "W", "S", "Se", "Te", "Te", "Te", "Te", "Te", "Te", "Te", "Te", "Te", "Pt", "Pt", "Pt", "Pt", "Pt", "Pt", "Pt", "Pt", "Pt", "Pt", "Pt", "Pt", "Pt", "Pt", "Pt", "Pt", "Pt", "Pt", "Te", "Te", "Te", "Te", "Te", "Te", "Te", "Te", "Te", "Te", "Te", "Te", "Te", "Te", "Te", "Te", "Te", "Te", "Pt", "Pt", "Pt", "Pt", "Pt", "Pt", "Pt", "Pt", "Pt", "Pt", "Pt", "Pt", "Pt", "Pt", "Pt", "Pt", "Pt", "Pt", "Te", "Te", "Te", "Te", "Te", "Te", "Te", "Te", "Te"], "positions_A": [[-6.732, -5.274, 23.068], [-6.731, -3.414, 21.526], [-6.738, -3.4, 24.756], [-8.35, -2.468, 23.05], [-8.346, -0.597, 21.519], [-8.35, -0.604, 24.75], [-9.967, 0.33, 23.055], [-9.954, 2.199, 21.531], [-9.972, 2.19, 24.762], [-5.121, -2.468, 23.061], [-5.113, -0.6, 21.524], [-5.115, -0.6, 24.756], [-6.73, 0.333, 23.059], [-6.72, 2.21, 21.552], [-6.729, 2.189, 24.776], [-8.345, 3.126, 23.081], [-8.339, 4.987, 21.56], [-8.358, 4.993, 24.783], [-3.499, 0.336, 23.057], [-3.503, 2.213, 21.537], [-3.488, 2.197, 24.766], [-5.112, 3.137, 23.086], [-5.127, 5.004, 21.567], [-5.111, 5.002, 24.788], [-6.737, 5.93, 23.094], [-6.741, 7.783, 21.547], [-6.74, 7.809, 24.773], [-0.266, 0.328, 23.056], [-0.262, 2.195, 21.526], [-0.268, 2.193, 24.758], [-1.88, 3.135, 23.059], [-1.895, 5.004, 21.528], [-1.876, 5.001, 24.758], [-3.503, 5.936, 23.074], [-3.513, 7.798, 21.533], [-3.501, 7.806, 24.763], [-5.124, 8.732, 23.064], [-5.119, 10.596, 21.521], [-5.118, 10.602, 24.756], [-2.151, 7.46, 18.124], [-4.839, 4.65, 18.088], [-1.073, 3.721, 18.124], [-7.568, 1.861, 18.107], [-3.77, 0.919, 18.118], [-0.013, 0.004, 18.121], [-6.464, -1.858, 18.13], [-5.908, 8.415, 18.111], [-8.629, 5.618, 18.096], [-9.719, 1.241, 16.824], [-4.306, 6.844, 16.827], [-8.617, -2.496, 16.84], [-7.013, 4.042, 16.829], [-3.22, 3.094, 16.82], [-7.547, -6.228, 16.818], [-5.93, 0.315, 16.83], [-2.153, -0.616, 16.805], [-4.842, -3.404, 16.83], [-2.69, 5.282, 15.317], [-5.389, 2.492, 15.312], [-1.61, 1.554, 15.292], [-8.089, -0.314, 15.321], [-4.315, -1.234, 15.305], [-3.78, 9.014, 15.3], [-6.996, -4.044, 15.317], [-6.468, 6.222, 15.316], [-9.162, 3.416, 15.308], [-2.156, 7.459, 14.013], [-4.848, 4.67, 14.012], [-1.068, 3.739, 14.01], [-7.542, 1.86, 14.013], [-3.774, 0.942, 14.005], [0.004, -0.009, 14.002], [-6.472, -1.865, 14.015], [-5.94, 8.398, 14.007], [-8.62, 5.596, 14.011], [-9.699, 1.244, 11.199], [-4.311, 6.844, 11.199], [-8.621, -2.489, 11.199], [-7.005, 4.044, 11.199], [-3.233, 3.111, 11.199], [-7.544, -6.222, 11.199], [-5.927, 0.311, 11.199], [-2.155, -0.622, 11.199], [-4.85, -3.422, 11.199], [-9.16, 3.422, 9.9], [-3.772, 9.022, 9.9], [-8.082, -0.311, 9.9], [-6.466, 6.222, 9.9], [-2.694, 5.289, 9.9], [-7.005, -4.044, 9.9], [-5.388, 2.489, 9.9], [-1.616, 1.556, 9.9], [-4.311, -1.244, 9.9], [-2.155, 7.466, 8.389], [-4.85, 4.666, 8.389], [-1.078, 3.733, 8.389], [-7.544, 1.867, 8.389], [-3.772, 0.933, 8.389], [0.0, 0.0, 8.389], [-6.466, -1.867, 8.389], [-5.927, 8.4, 8.389], [-8.621, 5.6, 8.389], [-9.699, 1.244, 7.095], [-4.311, 6.844, 7.095], [-8.621, -2.489, 7.095], [-7.005, 4.044, 7.095], [-3.233, 3.111, 7.095], [-7.544, -6.222, 7.095], [-5.927, 0.311, 7.095], [-2.155, -0.622, 7.095], [-4.85, -3.422, 7.095]]}}, {"contact_thickness": "2 layers", "contact_strains": [0.0269, 0.0269], "area_A2": 171.99, "weight": 0.416, "values": {"electron_barrier_eV": 0.86, "hole_barrier_eV": 1.07, "work_function_of_slab_underside_eV": 4.845, "vacuum_level_change_on_adding_sheet_eV": -0.651, "rigid_work_of_separation_J_per_m2": 0.329, "spacing_between_outer_planes_A": 3.363}, "largest_force_eV_per_A": 0.007, "structure_from_learned_potential": {"cell_A": [[-1.616, -13.999, 0.0], [11.315, -8.4, 0.0], [0.0, 0.0, 31.031]], "symbols": ["W", "S", "Se", "W", "S", "Se", "W", "S", "Se", "W", "S", "Se", "W", "S", "Se", "W", "S", "Se", "W", "S", "Se", "W", "S", "Se", "W", "S", "Se", "W", "S", "Se", "W", "S", "Se", "W", "S", "Se", "W", "S", "Se", "W", "S", "Se", "W", "S", "Se", "W", "S", "Se", "W", "S", "Se", "W", "S", "Se", "W", "S", "Se", "Te", "Te", "Te", "Te", "Te", "Te", "Te", "Te", "Te", "Te", "Te", "Te", "Pt", "Pt", "Pt", "Pt", "Pt", "Pt", "Pt", "Pt", "Pt", "Pt", "Pt", "Pt", "Pt", "Pt", "Pt", "Pt", "Pt", "Pt", "Pt", "Pt", "Pt", "Pt", "Pt", "Pt", "Te", "Te", "Te", "Te", "Te", "Te", "Te", "Te", "Te", "Te", "Te", "Te", "Te", "Te", "Te", "Te", "Te", "Te", "Te", "Te", "Te", "Te", "Te", "Te", "Pt", "Pt", "Pt", "Pt", "Pt", "Pt", "Pt", "Pt", "Pt", "Pt", "Pt", "Pt", "Pt", "Pt", "Pt", "Pt", "Pt", "Pt", "Pt", "Pt", "Pt", "Pt", "Pt", "Pt", "Te", "Te", "Te", "Te", "Te", "Te", "Te", "Te", "Te", "Te", "Te", "Te"], "positions_A": [[6.517, -29.708, 22.262], [6.529, -27.84, 20.728], [6.516, -27.841, 23.957], [4.904, -26.907, 22.256], [4.92, -25.034, 20.739], [4.893, -25.049, 23.965], [3.286, -24.108, 22.259], [3.298, -22.244, 20.727], [3.276, -22.243, 23.956], [11.364, -32.504, 22.276], [11.36, -30.649, 20.727], [11.371, -30.629, 23.957], [9.75, -29.706, 22.26], [9.756, -27.833, 20.733], [9.757, -27.842, 23.96], [8.138, -26.906, 22.27], [8.155, -25.024, 20.772], [8.132, -25.055, 23.994], [6.524, -24.109, 22.293], [6.546, -22.243, 20.781], [6.502, -22.247, 24.002], [4.904, -21.312, 22.277], [4.916, -19.452, 20.743], [4.892, -19.44, 23.969], [3.287, -18.507, 22.257], [3.278, -16.632, 20.736], [3.298, -16.645, 23.963], [12.984, -29.707, 22.248], [12.986, -27.834, 20.72], [12.99, -27.845, 23.951], [11.371, -26.903, 22.265], [11.364, -25.017, 20.767], [11.383, -25.053, 23.99], [9.756, -24.104, 22.317], [9.754, -22.235, 20.81], [9.756, -22.243, 24.031], [8.136, -21.31, 22.33], [8.142, -19.463, 20.788], [8.126, -19.428, 24.01], [6.517, -18.512, 22.284], [6.52, -16.656, 20.735], [6.516, -16.632, 23.963], [4.902, -15.706, 22.257], [4.896, -13.835, 20.728], [4.91, -13.842, 23.957], [3.285, -12.904, 22.274], [3.275, -11.042, 20.74], [3.291, -11.036, 23.966], [12.986, -24.101, 22.287], [12.965, -22.228, 20.774], [13.004, -22.241, 23.997], [11.366, -21.304, 22.325], [11.351, -19.454, 20.783], [11.376, -19.424, 24.005], [9.747, -18.509, 22.304], [9.748, -16.661, 20.747], [9.751, -16.623, 23.973], [0.004, -0.008, 17.391], [-0.795, -7.002, 17.442], [1.617, -3.758, 17.425], [0.844, -10.728, 17.415], [3.245, -7.463, 17.435], [5.654, -4.191, 17.44], [2.448, -14.479, 17.424], [4.866, -11.198, 17.444], [7.262, -7.918, 17.418], [6.473, -14.929, 17.446], [8.881, -11.68, 17.428], [8.088, -18.641, 17.414], [9.426, -6.988, 16.266], [8.627, -14.016, 16.268], [-0.272, -2.356, 16.264], [-1.059, -9.333, 16.265], [1.352, -6.084, 16.256], [3.767, -2.808, 16.261], [0.559, -13.07, 16.266], [2.994, -9.794, 16.258], [5.383, -6.517, 16.255], [4.596, -13.528, 16.269], [7.01, -10.262, 16.265], [6.186, -17.254, 16.266], [1.881, -1.404, 14.812], [1.091, -8.412, 14.804], [3.496, -5.133, 14.8], [2.708, -12.132, 14.812], [5.134, -8.857, 14.804], [7.544, -5.589, 14.809], [4.305, -15.86, 14.815], [6.747, -12.6, 14.818], [9.166, -9.33, 14.814], [8.354, -16.343, 14.817], [-0.539, -4.681, 14.809], [-1.338, -11.67, 14.814], [0.004, 0.0, 13.624], [-0.804, -7.014, 13.628], [1.611, -3.734, 13.622], [0.817, -10.743, 13.623], [3.242, -7.468, 13.618], [5.656, -4.194, 13.626], [2.422, -14.464, 13.628], [4.864, -11.197, 13.631], [7.288, -7.925, 13.623], [6.47, -14.935, 13.636], [8.899, -11.666, 13.63], [8.09, -18.671, 13.627], [9.43, -7.0, 10.808], [8.621, -13.999, 10.808], [-0.269, -2.333, 10.808], [-1.078, -9.333, 10.808], [1.347, -6.066, 10.808], [3.772, -2.8, 10.808], [0.539, -13.066, 10.808], [2.964, -9.8, 10.808], [5.388, -6.533, 10.808], [4.58, -13.533, 10.808], [7.005, -10.266, 10.808], [6.197, -17.266, 10.808], [5.927, -19.599, 9.614], [6.735, -12.599, 9.614], [9.16, -9.333, 9.614], [8.352, -16.332, 9.614], [-0.539, -4.666, 9.614], [1.886, -1.4, 9.614], [-1.347, -11.666, 9.614], [1.078, -8.4, 9.614], [3.502, -5.133, 9.614], [2.694, -12.133, 9.614], [5.119, -8.866, 9.614], [4.311, -15.866, 9.614], [0.0, 0.0, 8.157], [-0.808, -7.0, 8.157], [1.616, -3.733, 8.157], [0.808, -10.733, 8.157], [3.233, -7.466, 8.157], [5.658, -4.2, 8.157], [2.425, -14.466, 8.157], [4.85, -11.199, 8.157], [7.274, -7.933, 8.157], [6.466, -14.932, 8.157], [8.891, -11.666, 8.157], [8.082, -18.666, 8.157], [9.43, -7.0, 7.0], [8.621, -13.999, 7.0], [-0.269, -2.333, 7.0], [-1.078, -9.333, 7.0], [1.347, -6.066, 7.0], [3.772, -2.8, 7.0], [0.539, -13.066, 7.0], [2.964, -9.8, 7.0], [5.388, -6.533, 7.0], [4.58, -13.533, 7.0], [7.005, -10.266, 7.0], [6.197, -17.266, 7.0]]}, "structure_after_dft": {"cell_A": [[-1.616, -13.999, 0.0], [11.315, -8.4, 0.0], [0.0, 0.0, 31.031]], "symbols": ["W", "S", "Se", "W", "S", "Se", "W", "S", "Se", "W", "S", "Se", "W", "S", "Se", "W", "S", "Se", "W", "S", "Se", "W", "S", "Se", "W", "S", "Se", "W", "S", "Se", "W", "S", "Se", "W", "S", "Se", "W", "S", "Se", "W", "S", "Se", "W", "S", "Se", "W", "S", "Se", "W", "S", "Se", "W", "S", "Se", "W", "S", "Se", "Te", "Te", "Te", "Te", "Te", "Te", "Te", "Te", "Te", "Te", "Te", "Te", "Pt", "Pt", "Pt", "Pt", "Pt", "Pt", "Pt", "Pt", "Pt", "Pt", "Pt", "Pt", "Pt", "Pt", "Pt", "Pt", "Pt", "Pt", "Pt", "Pt", "Pt", "Pt", "Pt", "Pt", "Te", "Te", "Te", "Te", "Te", "Te", "Te", "Te", "Te", "Te", "Te", "Te", "Te", "Te", "Te", "Te", "Te", "Te", "Te", "Te", "Te", "Te", "Te", "Te", "Pt", "Pt", "Pt", "Pt", "Pt", "Pt", "Pt", "Pt", "Pt", "Pt", "Pt", "Pt", "Pt", "Pt", "Pt", "Pt", "Pt", "Pt", "Pt", "Pt", "Pt", "Pt", "Pt", "Pt", "Te", "Te", "Te", "Te", "Te", "Te", "Te", "Te", "Te", "Te", "Te", "Te"], "positions_A": [[6.519, -29.706, 22.247], [6.528, -27.837, 20.711], [6.518, -27.839, 23.942], [4.905, -26.906, 22.24], [4.922, -25.032, 20.72], [4.891, -25.048, 23.95], [3.287, -24.108, 22.241], [3.302, -22.244, 20.704], [3.275, -22.242, 23.936], [11.363, -32.505, 22.263], [11.358, -30.65, 20.706], [11.374, -30.624, 23.937], [9.75, -29.704, 22.241], [9.753, -27.828, 20.712], [9.76, -27.84, 23.942], [8.14, -26.902, 22.254], [8.157, -25.017, 20.757], [8.132, -25.056, 23.983], [6.526, -24.108, 22.28], [6.552, -22.241, 20.766], [6.499, -22.248, 23.991], [4.908, -21.312, 22.26], [4.922, -19.45, 20.723], [4.892, -19.441, 23.952], [3.291, -18.506, 22.237], [3.278, -16.627, 20.717], [3.301, -16.648, 23.947], [12.986, -29.706, 22.225], [12.986, -27.83, 20.696], [12.992, -27.845, 23.929], [11.374, -26.9, 22.246], [11.363, -25.009, 20.751], [11.387, -25.055, 23.978], [9.759, -24.101, 22.31], [9.754, -22.231, 20.806], [9.756, -22.244, 24.028], [8.14, -21.31, 22.325], [8.146, -19.466, 20.778], [8.126, -19.426, 24.002], [6.522, -18.512, 22.271], [6.523, -16.656, 20.719], [6.518, -16.631, 23.949], [4.905, -15.706, 22.242], [4.894, -13.834, 20.712], [4.912, -13.842, 23.943], [3.285, -12.904, 22.262], [3.272, -11.043, 20.722], [3.293, -11.033, 23.952], [12.989, -24.099, 22.275], [12.96, -22.225, 20.763], [13.008, -22.242, 23.988], [11.367, -21.303, 22.322], [11.348, -19.457, 20.772], [11.378, -19.419, 23.997], [9.748, -18.508, 22.296], [9.747, -16.664, 20.73], [9.754, -16.618, 23.959], [0.0, -0.01, 17.331], [-0.799, -7.003, 17.384], [1.615, -3.764, 17.372], [0.844, -10.722, 17.359], [3.241, -7.462, 17.386], [5.647, -4.191, 17.384], [2.448, -14.479, 17.37], [4.865, -11.197, 17.387], [7.252, -7.918, 17.364], [6.468, -14.928, 17.397], [8.876, -11.687, 17.375], [8.08, -18.638, 17.358], [9.422, -6.988, 16.219], [8.623, -14.017, 16.21], [-0.274, -2.358, 16.216], [-1.064, -9.335, 16.212], [1.351, -6.086, 16.201], [3.761, -2.804, 16.208], [0.557, -13.066, 16.219], [2.993, -9.791, 16.204], [5.38, -6.516, 16.202], [4.594, -13.526, 16.211], [7.013, -10.261, 16.211], [6.182, -17.252, 16.211], [1.878, -1.398, 14.787], [1.088, -8.413, 14.776], [3.495, -5.13, 14.773], [2.705, -12.128, 14.784], [5.137, -8.856, 14.776], [7.543, -5.591, 14.783], [4.3, -15.858, 14.784], [6.748, -12.598, 14.785], [9.171, -9.329, 14.788], [8.353, -16.346, 14.785], [-0.538, -4.681, 14.781], [-1.342, -11.672, 14.79], [0.003, 0.003, 13.576], [-0.806, -7.014, 13.591], [1.61, -3.728, 13.585], [0.81, -10.744, 13.583], [3.239, -7.468, 13.586], [5.656, -4.194, 13.59], [2.416, -14.46, 13.59], [4.861, -11.196, 13.595], [7.292, -7.927, 13.584], [6.468, -14.935, 13.602], [8.901, -11.662, 13.592], [8.089, -18.676, 13.585], [9.43, -7.0, 10.86], [8.621, -13.999, 10.86], [-0.269, -2.333, 10.86], [-1.078, -9.333, 10.86], [1.347, -6.066, 10.86], [3.772, -2.8, 10.86], [0.539, -13.066, 10.86], [2.964, -9.8, 10.86], [5.388, -6.533, 10.86], [4.58, -13.533, 10.86], [7.005, -10.266, 10.86], [6.197, -17.266, 10.86], [5.927, -19.599, 9.665], [6.735, -12.599, 9.665], [9.16, -9.333, 9.665], [8.352, -16.332, 9.665], [-0.539, -4.666, 9.665], [1.886, -1.4, 9.665], [-1.347, -11.666, 9.665], [1.078, -8.4, 9.665], [3.502, -5.133, 9.665], [2.694, -12.133, 9.665], [5.119, -8.866, 9.665], [4.311, -15.866, 9.665], [0.0, 0.0, 8.241], [-0.808, -7.0, 8.241], [1.616, -3.733, 8.241], [0.808, -10.733, 8.241], [3.233, -7.466, 8.241], [5.658, -4.2, 8.241], [2.425, -14.466, 8.241], [4.85, -11.199, 8.241], [7.274, -7.933, 8.241], [6.466, -14.932, 8.241], [8.891, -11.666, 8.241], [8.082, -18.666, 8.241], [9.43, -7.0, 7.069], [8.621, -13.999, 7.069], [-0.269, -2.333, 7.069], [-1.078, -9.333, 7.069], [1.347, -6.066, 7.069], [3.772, -2.8, 7.069], [0.539, -13.066, 7.069], [2.964, -9.8, 7.069], [5.388, -6.533, 7.069], [4.58, -13.533, 7.069], [7.005, -10.266, 7.069], [6.197, -17.266, 7.069]]}}], "notes_on_the_results": {"notes": ["the sheet is polar, so its ionisation energy and affinity are those of the side that faces the contact; on the free sheet's far side the vacuum level differs from that side's by −0.71 eV, in r²SCAN"]}, "run_times": ["starting structure from the learned potential PET-MAD, 2 runs (111 to 153 atoms): 33 to 42 s each on 16 vCPUs (AMD EPYC).", "r²SCAN+rVV10 relaxation in our DFT code, 2 runs (111 to 153 atoms): 474 to 1,718 s each on 60 vCPUs (AMD EPYC, Intel Xeon).", "r²SCAN+rVV10 single point in our DFT code, 2 runs (111 to 153 atoms): 263 to 428 s each on 60 vCPUs (AMD EPYC).", "r²SCAN+rVV10 single points on the whole and its two parts in our DFT code, 2 runs (111 to 153 atoms): 164 to 312 s each on 60 vCPUs (AMD EPYC)."]}